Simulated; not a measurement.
{"formula": "NbInSb", "space_group": "Fddd", "property": "plasma frequency and Fermi velocity", "method": {"name": "r²SCAN", "program": "The DFT code and BoltzTraP2 26.3.1", "known_error": "In our tests on 28 metals, its plasma frequencies missed the measured ones by 13% in the median and were mostly too high, most of all in the magnets Fe and FeSn, at 1.7 and 2.6 times the measured."}, "notes": ["BoltzTraP2 interpolated the bands from 408 irreducible k-points. The sums over the Fermi surface are at 300 K, without spin–orbit coupling. The plasma frequency is Drude's, unscreened. All electrons are taken to have one mean free path λ, which isn't calculated. Correlations that make electrons heavier are left out."], "values": {"plasma_frequency_eV": 2.1, "rms_fermi_velocity_1e5_m_per_s": 2.84, "resistivity_times_mean_free_path_1e-16_ohm_m2": 34.9, "lowest_plasma_frequency_eV": 1.65, "highest_plasma_frequency_eV": 2.39, "resistivity_times_mean_free_path_along_best_axis_1e-16_ohm_m2": 27.1, "resistivity_times_mean_free_path_along_worst_axis_1e-16_ohm_m2": 60.8}, "structure": {"origin_choice": 2, "cell": {"a": 5.466, "b": 9.928, "c": 19.872}, "sites": [["Nb", "16g", 0.125, 0.125, 0.2515], ["In", "16f", 0.125, 0.289, 0.125], ["Sb", "16g", 0.125, 0.125, 0.5498]], "relaxed_in": "r²SCAN", "starting_structure": "a calculated one from the Alexandria database"}, "ground_state": {"method": "r²SCAN", "program": "dft", "energy_above_hull_meV_per_atom": 112, "magnetic_order": "none"}, "notes_on_the_results": {"notes": ["The plasma frequency is 2.39 eV along a, 2.18 along b and 1.65 along c, with a root mean square of 2.10. On their own k-mesh, these sums have 0.47 states per eV and atom at the Fermi level.", "The resistivity times λ is 27.1 × 10⁻¹⁶ Ω m² along a, 30.7 along b and 60.8 along c, with a harmonic mean of 34.9."]}, "run_times": {"this_property": ["r²SCAN single point with band energies, 5 runs (12 atoms, 160 k-points): from 13 s (bands at 65 k-points) to 68 s (bands at 320 k-points) on 16 vCPUs (Intel Xeon), summing to 2.8 min.", "BoltzTraP2, band interpolation and Boltzmann transport, 3 runs (12 atoms, 6 bands): from 3 s (65 irreducible k-points) to 4 s (408 irreducible k-points) on 4 vCPUs (Intel Xeon), summing to 10 s.", "Together these used 45 vCPU-minutes."]}}